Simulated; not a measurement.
{"property": "hyperfine couplings of a paramagnetic defect, as ESR and ENDOR would see them", "host": "hexagonal La₂O₃", "formula": "La2O3", "defect": "Ge on a site of La next to a vacancy of La", "symbol": "Ge_La–v_La", "charge": -1, "spin_S": "1/2", "method": "Every coupling is calculated by DFT, and not measured, in the plane-wave PAW program VASP 6.6.1 (a patched build), with the tensors as in Szász, Hornos, Marsman and Gali (Phys. Rev. B 88, 075202). Each is under its method's name: the screened hybrid HSE06; DD-PBE0, an unscreened hybrid with a share of 1/ε∞ = 0.225 of exact exchange (with ε∞ from r²SCAN in our DFT code); the meta-GGA r²SCAN; or the GGA PBEsol. With less exact exchange a trapped carrier tends to spread further. The cell has 120 sites, on r²SCAN's lattice from our DFT code, with the Γ point alone, a cutoff of 400 eV and the PAW files Ge_d_GW, La_GW and O. The starting structure and the spin came from an earlier search over sites, shapes and spins, in r²SCAN and HSE06 in our DFT code. HSE06 relaxed it at that spin, aiming at forces under 0.05 eV/Å. Each method was then made self-consistent at that one structure and spin, from HSE06's orbitals. The contact term includes VASP's perturbative term for the core's polarisation at O, which VASP finds with a GGA's potential in every method. It leaves out the frozen core's polarisation at Ge and La. No quadrupole coupling is given for La, as the field gradient there depends too much on the PAW file or on spin–orbit coupling. The calculation is scalar-relativistic, with no spin–orbit coupling, and so has no g shift and no orbital term. It has no vibrations either. Nuclear spins, moments and abundances are from EasySpin's table, after Stone (IAEA INDC(NDS)-0658 and 0650).", "lab_check": "For nuclei other than transition-metal guests' own, the method passed its check against 73 measured couplings of 45 centres: HSE06's median error in a coupling's size was 7%, with 65 within 30%. DD-PBE0's was 7%, r²SCAN's 10% and PBEsol's 19%. HSE06's median error in 16 measured quadrupole couplings' sizes was 8%, and 58 of 71 centres had the point group of their source's model. Signs weren't checked, and many of the measured values were read from abstracts or from others' tables. Another 8 measured centres have no finished calculation.", "known_error": "In tests in HSE06 on a few centres, the largest coupling of the atom with the most spin changed by up to 7% in a cell twice as large (5 centres, in SiC, AlN, Si₃N₄ and HfO₂), by up to 3% with a higher cutoff and finer grids (9 centres), and by under 1% when relaxed further (10). In the first two of those tests, weaker couplings changed by up to 11% and 6%. All of those were at the Γ point. For five more centres in smaller cells of InGaZnO₄, In₂O₃ and ZnO, three of them at a mean-value point, the higher cutoff and finer grids changed none by over 4%. In narrower gaps the spin reaches further, and the errors are larger: for Se⁺ in Si, in PBEsol, 512 sites on a mesh changed the nearest Si's coupling by about 20%, and a weaker one by over a factor of two. Each PAW file was tested on a few small radicals or free ions, against all-electron X2C in PySCF in the same functional, with the coupling's operator by our own code. Each isotope below has VASP's error in a for the worst test with s-like spin, and for the worst with pure p or d spin, whose a comes from polarisation alone, where there was such a test. Those errors are percentages of the all-electron HSE06 value, and a positive one lies on the side away from zero. With p or d spin, much of r²SCAN's and PBEsol's difference from HSE06 in a is this error in the core's treatment, so b and the atoms' spins compare the functionals more fairly. The field gradients weren't tested in that way. Quadrupole couplings of B, Zn, Ga, Ge and In may be somewhat off. Searching 61 defects again, with three times the random moves, found a lower state at 7 of their 183 stable charges (4%).", "definitions": "Couplings are for H = S·A·I, with the state's whole spin S, and include the sign of the isotope's magnetic moment. The isotropic part a is the contact term. The axial part b is half of the dipolar principal value of largest size, so an axial tensor has a + 2b along its axis and a − b across it. At g = 2, 28.0 MHz splits a line by 1 mT. Vzz is the electric field gradient's principal value of largest size, and η is |Vxx − Vyy|/|Vzz|. In the methods other than HSE06, b and Vzz are from the principal values whose axes lie nearest to HSE06's. An atom's spin is the net spin, in electrons, of all the space that is nearer to it than to any other atom, so a vacancy's is shared among its neighbours. The parts by angular momentum are those within its PAW sphere, which misses much of a diffuse orbital and can take in some of a neighbour's. Places are in Å from the defect's middle. They and the axes are in the Cartesian frame of the primitive cell below. A small v is a vacancy.", "notes": ["In the search this charge was never the lowest, at any Fermi level in the gap, so it would be seen only out of equilibrium, as after light or irradiation."], "structure_in_HSE06": {"in_words": "One Ge lies 0.72 Å from a 7-fold site of La, with 4 O at 1.76 to 1.79 Å. A 7-fold site of La is empty, 3.28 Å from the Ge. Of the host's other atoms, these have drawn together: O–La from 3.68 to 2.95 Å.", "atoms_as_element_x_y_z_spin": ["Ge 0.98 -0.54 1.20 0.00", "O -0.36 0.34 1.94 0.08", "O 0.93 -0.53 -0.57 0.00", "O 0.99 -2.30 1.47 0.00", "O 2.52 0.34 1.44 0.01", "O -3.00 -0.68 -0.40 0.00", "O -0.98 2.97 -0.46 0.00", "O -3.27 1.84 -2.78 0.00", "O 1.32 1.85 -2.82 0.00", "O -0.97 -2.12 -2.81 0.00", "La 2.90 0.60 -1.31 0.00", "O 1.10 1.86 3.56 0.84", "La 0.91 -2.80 -1.31 0.00", "O 3.33 -1.84 3.52 0.00", "O -0.99 0.52 -4.79 0.00", "O -1.26 -2.03 3.60 0.00", "La -1.00 2.80 -4.14 0.00", "La -2.94 -0.62 -4.14 0.00", "La 0.99 -0.56 -4.21 0.00", "La -0.98 2.82 1.82 0.00", "La -4.78 0.53 -1.14 0.00"]}, "spin_on_all_atoms_by_element": {"HSE06": {"Ge": 0.0, "La": -0.01, "O": 1.01}, "DD-PBE0": {"Ge": 0.0, "La": -0.01, "O": 1.01}, "r²SCAN": {"Ge": 0.0, "La": -0.01, "O": 1.01}, "PBEsol": {"Ge": 0.0, "La": -0.01, "O": 1.01}}, "isotopes": {"⁷³Ge": {"I": "9/2", "γ/2π_MHz/T": -1.49, "Q_barn": -0.19, "natural_abundance_percent": 7.73, "tests_on_radicals": {"with s-like spin": {"all_electron_a_in_HSE06_MHz": -209, "VASP's_error_percent": {"HSE06": -3, "r²SCAN": -4, "PBEsol": 0}}, "with pure p spin": {"all_electron_a_in_HSE06_MHz": -60.2, "VASP's_error_percent": {"HSE06": -12, "r²SCAN": -18, "PBEsol": 1}}, "VASP's_error_in_b_in_HSE06_percent": -1}}, "¹⁷O": {"I": "5/2", "γ/2π_MHz/T": -5.774, "Q_barn": -0.0256, "natural_abundance_percent": 0.038, "tests_on_radicals": {"with s-like spin": {"all_electron_a_in_HSE06_MHz": -275, "VASP's_error_percent": {"HSE06": 3, "r²SCAN": 15, "PBEsol": 6}}, "with pure p spin": {"all_electron_a_in_HSE06_MHz": -58.8, "VASP's_error_percent": {"HSE06": 5, "r²SCAN": 69, "PBEsol": 19}}, "VASP's_error_in_b_in_HSE06_percent": 2}}, "¹³⁹La": {"I": "7/2", "γ/2π_MHz/T": 6.061, "Q_barn": 0.2, "natural_abundance_percent": 99.91, "tests_on_radicals": {"with pure d spin": "none", "with s-like spin": {"all_electron_a_in_HSE06_MHz": 2920, "VASP's_error_percent": {"HSE06": -8, "r²SCAN": -11, "PBEsol": -17}}, "VASP's_error_in_b_in_HSE06_percent": -2}}}, "about_the_shells": "No symmetry was imposed on the runs. The approximate point group has those of the crystal's operations that keep the nearby atoms within 0.07 Å (0.2 Å in a flexible network, if its bonds match), and the main spins and their couplings within 15%, in HSE06 or on a mesh if one was run. Spins and tensors are averaged over it, since the supercell and its k-point often have less symmetry than the defect. Where they split like nuclei by more than that, the group found is too low. A shell is the nuclei of one element that lie about as far from the defect's middle and whose principal values match within about 5% of the largest, by symmetry or by chance. Its values are their mean, and its place, neighbours and axis are those of one of them. Only the defect's own atoms, those with the most spin and the most strongly coupled are given, and none that lies nearly as close to the defect's image in the next cell. The values are for one frozen structure, whose spin can be gathered on fewer atoms than ESR finds. A real centre that hops or tunnels between like distortions shows their average, and one on another of the host's sites may differ.", "approximate_point_group": "C1", "shells": [{"nucleus": "⁷³Ge", "count": 1, "role": "the defect's own", "place_Å": "0.98 -0.54 1.20", "from_the_nearest_atom_with_the_most_spin_Å": 3.37, "neighbours": "4 O at 1.76 to 1.79 Å", "spin_on_each_atom": {"HSE06": -0.002, "DD-PBE0": -0.002, "r²SCAN": -0.002, "PBEsol": -0.001}, "spin_in_its_sphere_in_HSE06": {"s": -0.001, "p": -0.001, "d": 0.001}, "isotropic_a_MHz": {"HSE06": 2.23, "DD-PBE0": 2.29, "r²SCAN": 3.07, "PBEsol": 3.32}, "axial_b_MHz": {"HSE06": -0.09, "DD-PBE0": -0.09, "r²SCAN": -0.11, "PBEsol": -0.11}, "principal_values_in_HSE06_MHz": [2.34, 2.31, 2.05], "axis_of_b_in_HSE06": "0.46 0.71 0.53", "quadrupole_coupling_eQVzz/h_MHz": {"HSE06": -19.8, "DD-PBE0": -19.6, "r²SCAN": -18.5, "PBEsol": -17.8}, "η_in_HSE06": 0.74}, {"nucleus": "¹⁷O", "count": 1, "role": "the one with the most spin in HSE06", "place_Å": "1.10 1.86 3.56", "neighbours": "5 La at 2.59 to 2.88 Å and 3 O at 2.66 to 2.97 Å", "spin_on_each_atom": {"HSE06": 0.844, "DD-PBE0": 0.834, "r²SCAN": 0.769, "PBEsol": 0.62}, "spin_in_its_sphere_in_HSE06": {"s": 0.012, "p": 0.676}, "isotropic_a_MHz": {"HSE06": -45.4, "DD-PBE0": -43.6, "r²SCAN": -90.9, "PBEsol": -25.9}, "core's_part_of_a_in_HSE06_MHz": 106, "axial_b_MHz": {"HSE06": -123, "DD-PBE0": -122, "r²SCAN": -114, "PBEsol": -89.5}, "principal_values_in_HSE06_MHz": [-291, 77.9, 77.4], "axis_of_b_in_HSE06": "0.35 0.60 0.72", "quadrupole_coupling_eQVzz/h_MHz": {"HSE06": -14.9, "DD-PBE0": -14.7, "r²SCAN": -13.4, "PBEsol": -10.2}, "η_in_HSE06": 0.02}, {"nucleus": "¹³⁹La", "count": 1, "place_Å": "0.96 4.05 4.94", "from_the_nearest_atom_with_the_most_spin_Å": 2.59, "neighbours": "7 O at 2.33 to 2.73 Å", "spin_on_each_atom": {"HSE06": 0.011, "DD-PBE0": 0.011, "r²SCAN": 0.01, "PBEsol": 0.011}, "spin_in_its_sphere_in_HSE06": {"s": 0.001, "p": 0.009, "d": -0.002, "f": 0.003}, "isotropic_a_MHz": {"HSE06": 7.9, "DD-PBE0": 5.45, "r²SCAN": 12.5, "PBEsol": -15.7}, "axial_b_MHz": {"HSE06": 24.8, "DD-PBE0": 24.7, "r²SCAN": 25.8, "PBEsol": 23.8}, "principal_values_in_HSE06_MHz": [57.4, -16.9, -16.8], "axis_of_b_in_HSE06": "0.00 0.85 0.53"}, {"nucleus": "¹⁷O", "count": 1, "place_Å": "-0.36 0.34 1.94", "from_the_nearest_atom_with_the_most_spin_Å": 2.66, "neighbours": "1 Ge at 1.76 Å and 3 La at 2.56 to 2.95 Å", "spin_on_each_atom": {"HSE06": 0.08, "DD-PBE0": 0.084, "r²SCAN": 0.104, "PBEsol": 0.132}, "spin_in_its_sphere_in_HSE06": {"s": 0.003, "p": 0.072}, "isotropic_a_MHz": {"HSE06": -17.9, "DD-PBE0": -17.5, "r²SCAN": -22.5, "PBEsol": -12.9}, "core's_part_of_a_in_HSE06_MHz": 11.9, "axial_b_MHz": {"HSE06": -14.0, "DD-PBE0": -14.7, "r²SCAN": -17.5, "PBEsol": -20.4}, "principal_values_in_HSE06_MHz": [-45.9, -3.87, -3.75], "axis_of_b_in_HSE06": "0.57 0.50 0.65", "quadrupole_coupling_eQVzz/h_MHz": {"HSE06": -5.7, "DD-PBE0": -5.64, "r²SCAN": -5.3, "PBEsol": -5.07}, "η_in_HSE06": 0.39}, {"nucleus": "¹⁷O", "count": 1, "place_Å": "2.91 2.76 5.47", "from_the_nearest_atom_with_the_most_spin_Å": 2.78, "neighbours": "4 La at 2.37 to 2.48 Å", "spin_on_each_atom": {"HSE06": 0.053, "DD-PBE0": 0.056, "r²SCAN": 0.072, "PBEsol": 0.105}, "spin_in_its_sphere_in_HSE06": {"s": 0.001, "p": 0.049}, "isotropic_a_MHz": {"HSE06": -8.2, "DD-PBE0": -7.96, "r²SCAN": -12.0, "PBEsol": -6.7}, "core's_part_of_a_in_HSE06_MHz": 8.0, "axial_b_MHz": {"HSE06": -9.41, "DD-PBE0": -9.87, "r²SCAN": -12.2, "PBEsol": -16.2}, "principal_values_in_HSE06_MHz": [-27.0, 1.25, 1.17], "axis_of_b_in_HSE06": "0.53 0.40 0.75", "quadrupole_coupling_eQVzz/h_MHz": {"HSE06": -1.14, "DD-PBE0": -1.19, "r²SCAN": -1.4, "PBEsol": -1.97}, "η_in_HSE06": 0.09}, {"nucleus": "¹³⁹La", "count": 1, "place_Å": "2.99 0.43 4.88", "from_the_nearest_atom_with_the_most_spin_Å": 2.71, "neighbours": "7 O at 2.34 to 2.71 Å", "spin_on_each_atom": {"HSE06": -0.006, "DD-PBE0": -0.006, "r²SCAN": -0.006, "PBEsol": -0.006}, "spin_in_its_sphere_in_HSE06": {"p": -0.001, "d": -0.003, "f": -0.001}, "isotropic_a_MHz": {"HSE06": -16.6, "DD-PBE0": -16.4, "r²SCAN": -17.7, "PBEsol": -14.0}, "axial_b_MHz": {"HSE06": 0.64, "DD-PBE0": 0.65, "r²SCAN": 0.79, "PBEsol": 0.72}, "principal_values_in_HSE06_MHz": [-17.8, -16.6, -15.3]}, {"nucleus": "¹³⁹La", "count": 1, "place_Å": "3.00 2.84 1.92", "from_the_nearest_atom_with_the_most_spin_Å": 2.69, "neighbours": "7 O at 2.35 to 2.69 Å", "spin_on_each_atom": {"HSE06": -0.005, "DD-PBE0": -0.005, "r²SCAN": -0.005, "PBEsol": -0.005}, "spin_in_its_sphere_in_HSE06": {"p": -0.001, "d": -0.002, "f": -0.001}, "isotropic_a_MHz": {"HSE06": -12.8, "DD-PBE0": -12.4, "r²SCAN": -13.4, "PBEsol": -10.1}, "axial_b_MHz": {"HSE06": -1.44, "DD-PBE0": -1.4, "r²SCAN": -1.4, "PBEsol": -1.09}, "principal_values_in_HSE06_MHz": [-15.7, -11.8, -11.0], "axis_of_b_in_HSE06": "0.73 0.42 -0.53"}, {"nucleus": "¹³⁹La", "count": 1, "place_Å": "-0.98 2.82 1.82", "from_the_nearest_atom_with_the_most_spin_Å": 2.88, "neighbours": "7 O at 2.28 to 2.88 Å", "spin_on_each_atom": {"HSE06": -0.004, "DD-PBE0": -0.004, "r²SCAN": -0.004, "PBEsol": -0.004}, "spin_in_its_sphere_in_HSE06": {"d": -0.002}, "isotropic_a_MHz": {"HSE06": -12.8, "DD-PBE0": -12.9, "r²SCAN": -14.7, "PBEsol": -13.8}, "axial_b_MHz": {"HSE06": 0.7, "DD-PBE0": 0.65, "r²SCAN": 0.41, "PBEsol": 0.48}, "principal_values_in_HSE06_MHz": [-13.8, -13.2, -11.4], "axis_of_b_in_HSE06": "0.81 -0.38 0.44"}], "agreement_between_methods": {"about": "Each is against HSE06. The overlap is 1 − Σ|s − s′|/Σ(|s| + |s′|) over all atoms, and is 1 where their spins are the same. The counts and the mean are over the shells above that have a principal value of 5 MHz or more in HSE06, and the mean is of the changes' sizes, in the principal value whose axis lies nearest to that of HSE06's largest. DD-PBE0 has nearly HSE06's share of exact exchange in this host, so their agreement is little test.", "DD-PBE0": {"overlap_of_the_atoms'_spins": 0.99, "shells_with_the_same_sign_of_a": "7 of 7", "same_strongest_shell": true, "mean_change_in_the_largest_principal_value_percent": 2}, "r²SCAN": {"overlap_of_the_atoms'_spins": 0.93, "shells_with_the_same_sign_of_a": "7 of 7", "same_strongest_shell": true, "mean_change_in_the_largest_principal_value_percent": 15}, "PBEsol": {"overlap_of_the_atoms'_spins": 0.78, "shells_with_the_same_sign_of_a": "6 of 7", "same_strongest_shell": true, "mean_change_in_the_largest_principal_value_percent": 25}}, "host_crystal": {"space_group": "P-3m1", "primitive_cell_Å": ["3.9352 0.0000 0.0000", "-1.9676 3.4080 0.0000", "0.0000 0.0000 6.1270"], "supercell_matrix": [[2, 4, 0], [2, -2, 0], [-1, -2, -2]], "nearest_image_Å": 13.6}, "run_times": ["a rough start in PBEsol or PBEsol+U, an HSE06 relaxation, and the couplings in HSE06 and then in the three other methods, in VASP (119 atoms): 7,743 s on 16 vCPUs (AMD EPYC)."]}